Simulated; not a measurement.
{"title": "A matched pair for the selective deposition of Ru: RuCp₂, with SiMe₂(NMe₂)₂ as the inhibitor, on TiN(100) and on Si₃N₄", "precursor": "RuCp₂ [bis(cyclopentadienyl)ruthenium]", "inhibitor": "SiMe₂(NMe₂)₂ [bis(dimethylamino)dimethylsilane]", "co-reactant": "H₂ [hydrogen]", "series": ["Selective deposition: each precursor, after SiMe₂(NMe₂)₂ [bis(dimethylamino)dimethylsilane], on two surfaces. The first is bare TiN(100), and the second is amorphous Si₃N₄ with 4.3 NH₂ and 4.3 NH per nm²", "Selective deposition: RuCp₂ [bis(cyclopentadienyl)ruthenium], after each inhibitor, on two surfaces. The first is bare TiN(100), and the second is amorphous Si₃N₄ with 4.3 NH₂ and 4.3 NH per nm²"], "method": "Plane-wave PAW DFT, on periodic slabs. Learned potentials quenched any glass and proposed the poses and paths, and r²SCAN+rVV10 refined the lowest, so it gives the structures, bond lengths and charges. The other functionals' energies are single points on those structures, with hybrids only where the slab has a gap. A lower pose or path may exist, and only a few sorts of first reaction were searched. On a layer those were up to three sorts at what is left of the surface, and one attack on the inhibitor.", "known_errors": "Such calculations failed our test of whether they predict a measured selectivity. A kinetic rule, which we fixed beforehand, turned their energies into a call of growth on one surface, on the other, or with no selectivity. It was right for 22 of 50 published cases (44%), where always saying “no selectivity” is right for 25. Of the 25 selective cases it got 6 and had 3 backwards, and it called 9 of the other 25 selective. Where all the functionals agreed it was right for 19 of 38. On 24 further cases it got 11, as does that same guess. This tests the slabs, the energies and that rule together, and says nothing of any one energy's accuracy. The simpler comparisons of rates that are given here weren't tested themselves, and neither they nor the methods' agreement should be read as a forecast of whether or where a film grows. Each surface is one small, ideal patch, which is taken to stay as it is. A rate is that of the most reactive site that was found, however scarce, so a face with few such sites can seem as reactive as one with many. Steps, grain boundaries, dirt, later reactions, the precursor's decomposition in the gas and the growth of nuclei are left out, so a ratio of first steps' rates isn't a film's selectivity. This method's transition states missed our check against measurements: r²SCAN+rVV10 put 18 of 19, mostly of small molecules on silicon and metals, lower against the gas than experiments do, and was off by 0.38 eV on average (76% of their mean size, or 3.7 decades in a rate at 250 °C), and rev-vdW-DF2 by 0.30 eV (59%). A second check judged r²SCAN+rVV10's mean errors by pass marks that we fixed beforehand. Its measurements are mostly of small molecules, and its desorptions mostly of weakly bound ones, near 200 K. The 55 free-energy barriers to desorption from metals were 22% off, mostly too high, which passes, but is no better than guessing one value for all (rev-vdW-DF2 was 30% off, mostly too low, and misses). Without Au and Ag r²SCAN+rVV10's error is 32%, which would miss. The 31 on bare oxides and graphite were 18% off, which passes (rev-vdW-DF2 was 29% off, and misses). The 20 prefactors of desorption were 1.5 decades off, mostly too high, which only just passes, but is no better than guessing one value for all. The 16 free-energy barriers to a first reaction on metals were 26% off, mostly too low, which misses (rev-vdW-DF2 was 26% off, mostly too low, and misses). The 14 free-energy barriers to a layer's decomposition on metals were 51% off, mostly too high, which misses, and is no better than guessing one value for all (rev-vdW-DF2 was 50% off, and misses). The worst was four times too high, in a perfect layer that left its fragments no free site, and 3 more layers gave no value. The 10 chances that a precursor reacts at a collision were 4.2 decades off, too high in 8, which misses, and is no better than guessing one value for all (rev-vdW-DF2 was 4.0 decades off, too high in 8, and misses). About half of those references are our estimates from the dose that saturates a face, whereas the calculation is for its best site. The 12 chances that H₂ or CH₄ reacts at a collision with a metal were 1.6 decades off, too high in 12, which passes (rev-vdW-DF2 was 1.0 decades off, too high in 10, and passes). The 43 full layers' densities were 27% off, which misses. On metals the outcome was right for 42 of 43 molecules that react on heating, and 18 of 27 that leave whole, which misses. Another 5 of its slowest cases hadn't ended. No rate was checked for a precursor of Mo, Ru or Hf, on a native oxide, or for any precursor on a layer. The Si₃N₄ slab isn't in its lowest form. The values here count from the slab as it was prepared, unless they say otherwise.", "definitions": "Energies are electronic ones, in eV, with no zero-point term. A binding energy, a top and a reaction energy count from the surface and the molecule apart, and are negative where they lie lower. A reaction's top is its highest saddle, or what stands in for one, and its products may lie higher still. Its barrier is that top above the whole molecule's bound state, as it's given. No barrier was searched between that state and the gas or a path's start, so the desorption barrier is taken as the binding's size. A reaction's values are those of the site where its path was followed, and its product may lie lower at another. A table of the fastest reaction's rates takes each method's own fastest at each temperature. But on a layer each reaction's way in from the gas was followed too, and gives the top where it's the harder step. A layer's loss counts from the intact layer, with any co-reactant apart. It's that of one of the better-held molecules, so a weaker one may go sooner, and the last ones later. A method that has no value for it is given r²SCAN+rVV10's in the fates. Those and the uptakes are a freshly dosed layer's, before any co-reactant. A star marks what is bound to the surface, and ·H a molecule or ligand that has taken up a hydrogen.", "rates": {"about": "Rates are by transition-state theory, from each named method's energies on r²SCAN+rVV10's structures, with a value for each temperature. The spread is the range of the methods' logarithms. rev-vdW-DF2 and optB88-vdW are close kin, so their agreement shows little. Gases are ideal, with their translation, rigid rotation, symmetry number and spin. Calculated vibrations are r²SCAN+rVV10's harmonic ones, of the whole molecule and of the surface's light atoms that it engages. A small imaginary one counts as real, and any under 50 cm⁻¹ is raised to that. Estimated vibrations come from a rule of ours, which turns a gas's rigid motions into soft vibrations and is fitted to calculated ones, so their prefactors are only typical ones. On 919 calculated states, most of them outside that fit, it misses the free energy's thermal part by 12% on average (about 13-fold in a rate at 280 °C), and by far more with bulky ligands, so it's shifted to match a like calculated state where there is one. For a bulky precursor that is bonded or reacting on an insulator's layer, that shift instead comes from fits of ours to how tightly its structure is held, made on about 4,000 calculated states. With each face left out in turn, they miss those states' thermal part by 5% on average (about threefold in a rate at 250 °C). They're less sure in the most crowded states, and at a top that is no saddle. On a conductor's layer the same fits are used, and are less sure, since they were made on insulators. They're corrected there by half of their mean miss on the clean face, for that precursor or else for others. Every site is taken to cover 0.2 nm², to match the calculated one, to ignore its neighbours and to trap each molecule that strikes it while it's empty. Desorption follows from that by detailed balance. “At once” marks a constant over kT/h, about 10¹³ s⁻¹, where this theory fails and no spread is given. A reaction's rate is how fast an unreacted site is converted for good, if that were its only reaction. A product can fall back until its by-product leaves, or until a further step uses it up, which is assumed to take a second. Only the time that a site spends unreacted is counted, so a rate can exceed that step's. A layer's group that leaves as a molecule counts as lost only once it's in the gas. An H atom that splits off an arriving molecule on a metal is assumed not to return. The rate includes the wait for a molecule, so it can't exceed the collisions, and methods that all reach that limit may still differ on the barrier. Tunnelling, other conformers and a weakly bound molecule's free gliding are left out, so the spread isn't the whole error. These are single steps on an ideal face, and not rates of growth.", "celsius": [150, 250, 350], "pressures_Pa": {"precursor": 10, "inhibitor": 100, "co-reactant": 100}}, "surfaces": {"TiN(100)": {"is": "bare TiN(100)", "work_function_eV": {"r²SCAN+rVV10": 2.79}}, "Si₃N₄": {"is": "amorphous Si₃N₄ with 4.3 NH₂ and 4.3 NH per nm²", "note": "This is one patch of 1.2 nm² of one glass, whose sites differ from each other and from other patches'. Its top has tetrahedra that share an edge, which may be unusually reactive.", "slab's_band_edges_from_the_vacuum_eV": {"r²SCAN+rVV10": {"highest_filled": -4.53, "lowest_empty": -0.76}, "HSE06-D3(BJ)": {"highest_filled": -5.15, "lowest_empty": -0.75}}}}, "precursor_on_the_clean_surfaces": {"Si₃N₄": {"cell": "1.16 nm², 105 atoms before the gas, 1×1 k-points and 510 eV", "whole_molecule": {"held_by": "no bond or hydrogen bond, going by distances", "shortest_distances_Å": {"its Ru to the face's H": 2.95}, "bader_charge_of_the_bound_molecule_e": 0.0, "binding_energy_eV": {"r²SCAN+rVV10": -0.82, "rev-vdW-DF2": -0.7, "optB88-vdW": -0.9, "HSE06-D3(BJ)": -0.89, "ωB97M-V": -0.9, "spread": "0.20 eV (24%)"}, "vibrations": "calculated", "desorption": {"log10_prefactor_per_second_at_250_C": 16.5, "log10_rate_constant_per_second": {"r²SCAN+rVV10": [8.2, 9.8, 10.9], "rev-vdW-DF2": [9.6, 10.9, 11.8], "optB88-vdW": [7.2, 9.0, 10.2], "HSE06-D3(BJ)": [7.3, 9.1, 10.2], "ωB97M-V": [7.2, 9.0, 10.2], "spread": [2.4, 1.9, 1.6]}}}, "fastest_reaction_by_r²SCAN+rVV10_at_250_C": {"equation": "N–H* + RuCp₂ → N–Ru(C₅H₅)* + CpH", "sort": "exchange of its C₅H₅ with the face's N–H", "lengths_at_its_top_Å": {"N–H, parting": 1.48, "H–C, forming": 1.27, "Ru–N, forming": 2.16}, "barrier_eV": {"r²SCAN+rVV10": 2.57, "rev-vdW-DF2": 2.42, "optB88-vdW": 2.37, "HSE06-D3(BJ)": 2.75, "ωB97M-V": 3.02, "spread": "0.65 eV (25%)"}, "top_eV": {"r²SCAN+rVV10": 1.76, "rev-vdW-DF2": 1.72, "optB88-vdW": 1.47, "HSE06-D3(BJ)": 1.86, "ωB97M-V": 2.13, "spread": "0.66 eV (37%)"}, "reaction_energy_with_the_by_product_in_the_gas_eV": {"r²SCAN+rVV10": 1.96, "rev-vdW-DF2": 1.85, "optB88-vdW": 1.65, "HSE06-D3(BJ)": 1.93, "ωB97M-V": 2.05, "spread": "0.40 eV (20%)"}, "desorption_barrier_of_the_by_product_eV": {"r²SCAN+rVV10": 0.98, "rev-vdW-DF2": 0.87, "optB88-vdW": 0.92, "HSE06-D3(BJ)": 0.82, "ωB97M-V": 0.84, "spread": "0.16 eV (16%)"}, "vibrations": "calculated", "log10_prefactor_per_second_at_250_C": 12.0}, "log10_rate_of_the_fastest_reaction_per_site_per_second": {"r²SCAN+rVV10": [-21.0, -17.1, -14.4], "rev-vdW-DF2": [-20.6, -16.8, -14.1], "optB88-vdW": [-17.6, -14.3, -12.1], "HSE06-D3(BJ)": [-22.2, -18.1, -15.2], "ωB97M-V": [-25.4, -20.6, -17.4], "spread": [7.8, 6.3, 5.3]}}}, "inhibitor_on_the_clean_surfaces": {"TiN(100)": {"cell": "1.16 nm², 104 atoms before the gas, 3×3 k-points and 510 eV", "whole_molecule": {"held_by": "2 bonds between its N and the face's Ti", "shortest_distances_Å": {"its N to the face's Ti": 2.5}, "its_most_stretched_bond": "Si–N, by 4%", "bader_charge_of_the_bound_molecule_e": -0.07, "binding_energy_eV": {"r²SCAN+rVV10": -1.43, "rev-vdW-DF2": -1.17, "optB88-vdW": -1.4, "spread": "0.26 eV (18%)"}, "vibrations": "calculated", "desorption": {"log10_prefactor_per_second_at_250_C": 20.5, "log10_rate_constant_per_second": {"r²SCAN+rVV10": [4.8, 7.8, 9.8], "rev-vdW-DF2": [7.9, 10.3, 11.9], "optB88-vdW": [5.2, 8.2, 10.1], "spread": [3.1, 2.5, 2.1]}}}, "fastest_reaction_by_r²SCAN+rVV10_at_250_C": {"equation": "SiMe₂(NMe₂)₂ → SiMe₂(NMe₂)* + NMe₂*", "doubts": ["Some of these results are doubtful; see the notes after them."], "sort": "scission of its Si–NMe₂ bond", "lengths_at_its_top_Å": {"Si–N, parting": 2.28}, "bader_charge_of_the_gas's_atoms_at_its_end_e": 0.17, "barrier_eV": {"r²SCAN+rVV10": 0.98, "rev-vdW-DF2": 0.99, "optB88-vdW": 1.02, "spread": "0.04 eV (4%)"}, "top_eV": {"r²SCAN+rVV10": -0.45, "rev-vdW-DF2": -0.18, "optB88-vdW": -0.37, "spread": "0.27 eV (60%)"}, "reaction_energy_eV": {"r²SCAN+rVV10": -1.52, "rev-vdW-DF2": -1.19, "optB88-vdW": -1.42, "spread": "0.33 eV (22%)"}, "vibrations": "calculated", "log10_prefactor_per_second_at_250_C": 11.1, "notes_on_the_results": {"doubts": ["Its reaction energy is that of a lower form of the product, to which no way was calculated."]}}, "log10_rate_of_the_fastest_reaction_per_site_per_second": {"r²SCAN+rVV10": [-0.4, -0.8, -2.6], "rev-vdW-DF2": [-2.9, -3.6, -5.2], "optB88-vdW": [-1.0, -1.6, -3.3], "spread": [2.5, 2.8, 2.6]}, "other_reactions": [{"equation": "SiMe₂(NMe₂)₂ → C₆H₁₇N₂Si* + H*, by C–H scission, with the H going to the face's N", "r²SCAN+rVV10": {"top_eV": -0.13, "reaction_energy_eV": -0.26}, "notes_on_the_results": {"doubts": ["At 250 °C its product mostly falls back."]}}, {"equation": "SiMe₂(NMe₂)₂ → C₆H₁₇N₂Si* + H*, by C–H scission, on the face's metal atoms", "r²SCAN+rVV10": {"reaction_energy_eV": -1.25}}]}, "Si₃N₄": {"cell": "1.16 nm², 105 atoms before the gas, 1×1 k-points and 510 eV", "whole_molecule": {"held_by": "1 hydrogen bond between its N and the face's H", "shortest_distances_Å": {"its N to the face's H": 2.31}, "bader_charge_of_the_bound_molecule_e": 0.0, "binding_energy_eV": {"r²SCAN+rVV10": -0.75, "rev-vdW-DF2": -0.66, "optB88-vdW": -0.92, "HSE06-D3(BJ)": -0.81, "ωB97M-V": -0.87, "spread": "0.26 eV (35%)"}, "vibrations": "calculated", "desorption": {"log10_prefactor_per_second_at_250_C": 18.2, "log10_rate_constant_per_second": {"r²SCAN+rVV10": [10.6, 12.0, 13.0], "rev-vdW-DF2": [11.7, 12.9, "at once"], "optB88-vdW": [8.6, 10.4, 11.7], "HSE06-D3(BJ)": [9.9, 11.5, 12.5], "ωB97M-V": [9.2, 11.0, 12.1], "spread": [3.1, 2.5, null]}}}, "fastest_reaction_by_r²SCAN+rVV10_at_250_C": {"equation": "N–H* + SiMe₂(NMe₂)₂ → N–SiMe₂(NMe₂)* + HNMe₂", "sort": "exchange of its NMe₂ with the face's N–H", "lengths_at_its_top_Å": {"N–H, parting": 1.69, "H–N, forming": 1.07, "Si–N, forming": 2.45}, "barrier_eV": {"r²SCAN+rVV10": 1.43, "rev-vdW-DF2": 1.38, "optB88-vdW": 1.43, "HSE06-D3(BJ)": 1.43, "ωB97M-V": 1.49, "spread": "0.11 eV (8%)"}, "top_eV": {"r²SCAN+rVV10": 0.68, "rev-vdW-DF2": 0.72, "optB88-vdW": 0.5, "HSE06-D3(BJ)": 0.61, "ωB97M-V": 0.62, "spread": "0.22 eV (32%)"}, "reaction_energy_with_the_by_product_in_the_gas_eV": {"r²SCAN+rVV10": -0.47, "rev-vdW-DF2": -0.41, "optB88-vdW": -0.56, "HSE06-D3(BJ)": -0.62, "ωB97M-V": -0.55, "spread": "0.21 eV (45%)"}, "desorption_barrier_of_the_by_product_eV": {"r²SCAN+rVV10": 0.43, "rev-vdW-DF2": 0.41, "optB88-vdW": 0.52, "HSE06-D3(BJ)": 0.48, "ωB97M-V": 0.45, "spread": "0.11 eV (26%)"}, "vibrations": "calculated", "log10_prefactor_per_second_at_250_C": 11.3}, "log10_rate_of_the_fastest_reaction_per_site_per_second": {"r²SCAN+rVV10": [-10.9, -9.2, -8.0], "rev-vdW-DF2": [-11.4, -9.6, -8.3], "optB88-vdW": [-8.8, -7.5, -6.6], "HSE06-D3(BJ)": [-10.1, -8.6, -7.5], "ωB97M-V": [-10.3, -8.7, -7.6], "spread": [2.6, 2.1, 1.7]}}}, "inhibitor_layers": {"TiN(100)": {"form": "a layer of SiC₄H₁₂N and C₂H₆N from SiMe₂(NMe₂)₂, held by Si–N and N–Ti bonds (SiMe₂(NMe₂)₂ → SiC₄H₁₂N* + C₂H₆N*)", "molecules_in_the_cell": 2, "molecules_per_nm2": 1.1, "height_Å": 4.0, "bonds_to_the_face_of_its_largest_fragment": {"Si–N": {"for_each_molecule": 1.0, "mean_Å": 1.73}, "N–Ti": {"for_each_molecule": 1.0, "mean_Å": 2.36}}, "share_of_the_face_hidden_from_above": 0.72, "widest_opening_from_above_Å": 2.9, "widest_opening_with_one_missing_Å": 9.0, "energy_of_adding_the_first_eV": {"r²SCAN+rVV10": -1.53, "rev-vdW-DF2": -1.19, "optB88-vdW": -1.41, "spread": "0.34 eV (22%)"}, "loss_by_heat": {"equation": "C₄H₁₂NSi* → CH₃* + C₃H₉NSi*", "doubts": ["Only the scission of one of each molecule's Si–C bonds was searched. Its other bonds may part far sooner.", "Some of these results are doubtful; see the notes after them."], "top_eV": {"r²SCAN+rVV10": 1.71, "rev-vdW-DF2": 1.73, "optB88-vdW": 1.75, "spread": "0.04 eV (2%)"}, "reaction_energy_eV": {"r²SCAN+rVV10": 1.44, "rev-vdW-DF2": 1.49, "optB88-vdW": 1.44, "spread": "0.05 eV (3%)"}, "vibrations": "calculated and estimated", "log10_rate_of_crossing_its_top_per_molecule_per_second": {"r²SCAN+rVV10": [-7.1, -3.3, -0.7], "rev-vdW-DF2": [-7.4, -3.5, -0.9], "optB88-vdW": [-7.6, -3.6, -1.0], "spread": [0.5, 0.3, 0.3]}, "notes_on_the_results": {"doubts": ["By r²SCAN+rVV10 at 250 °C its product mostly falls back, so its rate of crossing is an upper limit on its decomposing by this path.", "In C₄H₁₂NSi* → CH₃* + C₃H₉NSi* nothing was followed to the gas. Its products lie where the path ended, which may be far above their lowest places. So the molecule may decompose nearly as fast as it crosses that top."]}}, "loss_by_H₂": {"equation": "C₄H₁₂NSi* + H₂ → C₄H₁₃NSi + H*", "top_eV": {"r²SCAN+rVV10": 2.3, "rev-vdW-DF2": 2.22, "optB88-vdW": 2.23, "spread": "0.08 eV (3%)"}, "reaction_energy_with_the_by_product_in_the_gas_eV": {"r²SCAN+rVV10": 2.09, "rev-vdW-DF2": 1.86, "optB88-vdW": 2.05, "spread": "0.23 eV (11%)"}, "vibrations": "calculated", "log10_rate_per_molecule_per_second": {"r²SCAN+rVV10": [-24.6, -19.1, -15.4], "rev-vdW-DF2": [-23.7, -18.4, -14.8], "optB88-vdW": [-23.7, -18.4, -14.8], "spread": [0.9, 0.7, 0.6]}, "notes_on_the_results": {"doubts": ["Bonds other than its own changed too, and the energies include that."]}}}, "Si₃N₄": {"no_layer": "No layer was built, since by r²SCAN+rVV10 the whole molecule leaves within a second even at 100 °C, and no reaction that was found would leave a lasting product within an hour at 1 kPa and up to 400 °C."}}, "precursor_on_a_full_layer": {"TiN(100)": {"note": "These take the layer as given, though r²SCAN+rVV10 doesn't show it to stay at 350 °C.", "cell": "1.78 nm², with 214 atoms in the slab and its layer, 2×2 k-points and a cutoff of 510 eV", "not_searched": ["The clean face's reaction RuCp₂ → Ru(C₅H₅)* + C₅H₅* wasn't searched here."], "whole_molecule": {"held_by": "no bond or hydrogen bond, going by distances", "shortest_distances_Å": {"its H to the face's Ti": 3.29}, "height_of_its_Ru_above_the_undisturbed_layer's_highest_heavy_atom_Å": 2.8, "bader_charge_of_the_bound_molecule_e": -0.01, "binding_energy_eV": {"r²SCAN+rVV10": -0.64, "rev-vdW-DF2": -0.53, "optB88-vdW": -0.73, "spread": "0.20 eV (31%)"}, "vibrations": "estimated", "desorption": {"log10_prefactor_per_second_at_250_C": 16.3, "log10_rate_constant_per_second": {"r²SCAN+rVV10": [10.0, 11.2, 12.0], "rev-vdW-DF2": [11.3, 12.3, 12.9], "optB88-vdW": [8.9, 10.3, 11.3], "spread": [2.4, 2.0, 1.6]}}}, "fastest_reaction_by_r²SCAN+rVV10_at_250_C": {"equation": "RuCp₂ → C₁₀H₉Ru* + H*, by C–H scission, on the face's metal atoms", "doubts": ["Some of these results are doubtful; see the notes after them."], "sort": "scission of one of its C–H bonds on the face's metal atoms", "lengths_at_its_top_Å": {"C–H, parting": 1.65}, "barrier_eV": {"r²SCAN+rVV10": 1.82, "rev-vdW-DF2": 1.95, "optB88-vdW": 1.9, "spread": "0.13 eV (7%)"}, "reaction_energy_eV": {"r²SCAN+rVV10": 0.15, "rev-vdW-DF2": 0.56, "optB88-vdW": 0.24, "spread": "0.41 eV (273%)"}, "vibrations": "estimated", "log10_prefactor_per_second_at_250_C": 11.6, "notes_on_the_results": {"doubts": ["By r²SCAN+rVV10 at 250 °C its H could return within a second, so its rate holds only if that H is carried off."]}}, "log10_rate_of_the_fastest_reaction_per_site_per_second": {"r²SCAN+rVV10": [-14.0, -11.5, -9.7], "rev-vdW-DF2": [-16.9, -13.8, -11.7], "optB88-vdW": [-13.8, -11.3, -9.6], "spread": [3.1, 2.5, 2.1]}, "other_reactions": [{"equation": "RuCp₂ → C₁₀H₉Ru* + H*, by C–H scission, with the H going to the face's N", "r²SCAN+rVV10": {"reaction_energy_eV": 0.56}, "notes_on_the_results": {"doubts": ["At 250 °C its product mostly falls back."]}}]}}, "precursor_on_a_layer_with_one_molecule_missing": {"TiN(100)": {"note": "These take the layer as given, though r²SCAN+rVV10 doesn't show it to stay at 350 °C.", "cell": "1.78 nm², with 187 atoms in the slab and its layer, 2×2 k-points and a cutoff of 510 eV", "not_searched": ["The clean face's reaction RuCp₂ → Ru(C₅H₅)* + C₅H₅* wasn't searched here."], "whole_molecule": {"held_by": "no bond or hydrogen bond, going by distances", "shortest_distances_Å": {"its C to the face's Ti": 2.91}, "height_of_its_Ru_above_the_undisturbed_layer's_highest_heavy_atom_Å": 1.8, "bader_charge_of_the_bound_molecule_e": -0.04, "binding_energy_eV": {"r²SCAN+rVV10": -0.84, "rev-vdW-DF2": -0.69, "optB88-vdW": -0.88, "spread": "0.19 eV (23%)"}, "vibrations": "estimated", "desorption": {"log10_prefactor_per_second_at_250_C": 16.3, "log10_rate_constant_per_second": {"r²SCAN+rVV10": [7.6, 9.3, 10.4], "rev-vdW-DF2": [9.4, 10.7, 11.6], "optB88-vdW": [7.1, 8.9, 10.0], "spread": [2.3, 1.8, 1.6]}}}, "fastest_reaction_by_r²SCAN+rVV10_at_250_C": {"equation": "RuCp₂ → C₁₀H₉Ru* + H*, by C–H scission, with the H going to the face's N", "doubts": ["Some of these results are doubtful; see the notes after them."], "sort": "scission of one of its C–H bonds at the face's N", "lengths_at_its_top_Å": {"C–H, parting": 1.49, "H–N, forming": 1.28}, "barrier_eV": {"r²SCAN+rVV10": 0.96, "rev-vdW-DF2": 0.98, "optB88-vdW": 1.02, "spread": "0.06 eV (6%)"}, "vibrations": "estimated", "log10_prefactor_per_second_at_250_C": 12.3, "notes_on_the_results": {"doubts": ["By r²SCAN+rVV10 at 250 °C its product mostly falls back, so its rate rests on the assumed further step, and would be higher if that is quicker."]}}, "log10_rate_of_the_fastest_reaction_per_site_per_second": {"r²SCAN+rVV10": [-11.3, -11.7, -11.9], "rev-vdW-DF2": [-14.3, -14.1, -13.9], "optB88-vdW": [-12.0, -12.2, -12.3], "spread": [3.0, 2.4, 2.0]}, "other_reactions": [{"equation": "RuCp₂ → C₁₀H₉Ru* + H*, by C–H scission, with the H going to the face's N", "doubts": ["Some of these results are doubtful; see the notes after them."], "notes_on_the_results": {"doubts": ["At 250 °C its product mostly falls back.", "Its saddle wasn't followed down to the reactants and the products."]}}]}}, "comparison": {"about": "These are calculated steps on ideal slabs, and no forecast of whether or where a film grows, even where the methods agree. A rule that we built on such steps called 22 of 50 published cases of selective deposition rightly (44%), where always saying “no selectivity” gets 25. What follows comes from the same states as the rates above. The precursor's uptake is how often an empty site gains it for at least a second. Where the bound molecule stays that long, every collision is assumed to count, less any that a calculated saddle before that state turns back. Otherwise it's the collisions times the chance of its likeliest reaction that leaves its central atom there. It has a range where a product can fall back or carry that atom off, or where the whole molecule, if it ignored its neighbours, would fill most sites but leaves within a second, as the further step that uses that state up takes a second or no time. Where r²SCAN+rVV10 has a by-product leave within that second, its calculated exit is the further step, and gives no range. By our own criterion the inhibitor stays where a lone molecule takes the layer's form within 100 s at 100 Pa, and then can't return to the gas within a second. A form that loses an H to a metal, or an acidic one to a bare metallic nitride's N or a metal's adsorbed O (whose hop to the metal is assumed), stays instead unless it's over 0.2 eV uphill in free energy, with that H adsorbed or gone as H₂ at 0.1 Pa, and always where we lack the H's energy. The layer is then taken to be complete, unless heat removes one of its molecules, or takes one over the top of a scission on a metal (other than a β hydrogen's), within a second, which may only thin it, and the precursor then has no rate. Nor has it where a form that wouldn't last crosses such a top, or loses one of two fragments other than H, sooner than it returns to the gas. Otherwise, where no form stays the surface is taken to be clean, though a few molecules may still break there, and where only another form does, whose layer wasn't calculated, the precursor has no rate. A layer is full by our own cut-off on what a further molecule gains, and a missing molecule's site is as it was before the inhibitor came. Further bonds, cross-links and reactions of a molecule's leftover ligands are left out, and only a few sorts of loss were searched. A form that has given off a by-product is assumed not to return, though on a hydroxylated oxide it might, by taking a neighbouring OH's proton.", "the_inhibitor's_fate": {"TiN(100)": {"note": "These leave out a possible way of decomposing, which wasn't searched.", "r²SCAN+rVV10": ["stays", "stays", "doesn't stay"], "rev-vdW-DF2": ["reacts too slowly to stay", "doesn't stay", "doesn't stay"], "optB88-vdW": ["stays", "stays", "doesn't stay"]}, "Si₃N₄": {"r²SCAN+rVV10": ["reacts too slowly to stay", "reacts too slowly to stay", "reacts too slowly to stay"], "rev-vdW-DF2": ["reacts too slowly to stay", "reacts too slowly to stay", "reacts too slowly to stay"], "optB88-vdW": ["reacts too slowly to stay", "reacts too slowly to stay", "reacts too slowly to stay"], "HSE06-D3(BJ)": ["reacts too slowly to stay", "reacts too slowly to stay", "reacts too slowly to stay"], "ωB97M-V": ["reacts too slowly to stay", "reacts too slowly to stay", "reacts too slowly to stay"]}}, "log10_of_the_precursor's_uptake_on_TiN(100)_over_that_on_Si₃N₄": {"without the inhibitor": {"r²SCAN+rVV10": ["13.5 to 19.5", "11.1 to 16.0", "9.5 to 13.6"], "rev-vdW-DF2": ["12.0 to 16.9", "9.9 to 13.9", "8.4 to 11.8"], "optB88-vdW": ["10.8 to 15.2", "9.0 to 12.5", "7.7 to 10.7"], "spread": [4.3, 3.5, 2.9]}}, "at_250_C": {"the inhibitor": "By r²SCAN+rVV10, on TiN(100) the inhibitor stays, and on Si₃N₄ it reacts too slowly to stay. On TiN(100) the layer may decompose far sooner than calculated, by a scission that wasn't searched. On TiN(100) each of its molecules keeps a reactive group on its Si, whose further reactions are left out. By rev-vdW-DF2, on TiN(100) it doesn't stay.", "without the inhibitor": "By r²SCAN+rVV10, on TiN(100) the precursor is taken up by reacting (RuCp₂ → C₁₀H₉Ru* + H*, by C–H scission, on the face's metal atoms), at about 10^-6 s⁻¹, or at about 10^-1 s⁻¹ if the product of another path (RuCp₂ → C₁₀H₉Ru* + H*, by C–H scission, with the H going to the face's N), which can fall back, is used up at once. On TiN(100) that holds only if the H that it loses doesn't return. On Si₃N₄ the precursor is taken up by reacting (N–H* + RuCp₂ → N–Ru(C₅H₅)* + CpH), at under 10^-10 s⁻¹. Its calculated uptake is at least tenfold faster on TiN(100) by all 3 methods."}}, "run_times": {"about": "Measured hours of all the calculations that this pair draws on, most of which other records share. A card is a GPU.", "programs": ["dft", "dft", "PET-MAD-S 1.6.0", "dft-python", "simple-dftd3 1.7"], "r²SCAN+rVV10": {"core_hours": 1464.65, "card_hours": 0.4}, "rev-vdW-DF2": {"core_hours": 133.76}, "optB88-vdW": {"core_hours": 164.86}, "HSE06-D3(BJ)": {"core_hours": 0.19, "card_hours": 0.08}, "ωB97M-V": {"core_hours": 0.51, "card_hours": 0.14}, "searches, and other runs": {"core_hours": 578.58, "card_hours": 0.24}}}